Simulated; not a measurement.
{"formula": "ScNi4Cu", "space_group": "F-43m", "property": "relaxed structure and formation energy", "method": {"name": "r²SCAN", "program": "dft", "known_error": "On magnetic metals in our tests, it missed measured formation enthalpies by 0.08 eV per atom and volumes by 2% on average. Its competing phases and elements may have used any of our builds. Put on one zero, their energies agreed within 0.13 meV per atom in nine of ten, but about one magnetic run in fifty ended in another state."}, "notes": ["A learned potential took the relaxation's first steps, and DFT finished it. No distortion of lower symmetry was looked for, except any that an order of spins or orbitals brings, so the crystal may be unstable against one.", "The hull is built from a list of measured and predicted phases of these elements, in the same method. Most of those were relaxed by a learned potential and then loosely by DFT, which in a few left the potential's cell as it was.", "In our tests the cohesive energies of 22 transition metals missed by 0.4 eV per atom on average, and a compound carries its elements' errors in proportion.", "The states at the Fermi level are averaged over about 0.1 eV.", "The formation energy is relative to hcp Sc (ferromagnetic in r²SCAN, unlike the real metal; the moments lower that metal by about 40 meV per Sc atom), ferromagnetic fcc Ni and fcc Cu.", "Our list of phases has no other structure of this formula, so none was compared."], "caution": "Some of these results are doubtful; see the notes after them.", "values": {"formation_energy_eV_per_atom": -0.274, "energy_above_hull_meV_per_atom": 0, "cohesive_energy_eV_per_atom": 4.7, "band_gap_eV": 0.0, "states_at_fermi_level_per_eV_per_atom": 0.96, "unenhanced_sommerfeld_coefficient_mJ_per_K2_per_mol_of_atoms": 2.26, "density_g_per_cm3": 7.74, "volume_Å3_per_atom": 12.27, "magnetic_order": "ferromagnetic", "kind_of_order_is_decided_in_this_method": false, "net_moment_μB_per_formula_unit": 0.89, "dimensions_of_bonding": 3, "is_polar": false, "nearest_neighbours_Å": {"Ni–Ni": 2.34, "Ni–Cu": 2.76, "Sc–Ni": 2.76}, "neighbours": {"Sc": "12 Ni at 2.76 Å and 4 Cu at 2.88 Å", "Ni": "6 Ni (3 at 2.34 and 3 at 2.37 Å), 3 Cu at 2.76 Å and 3 Sc at 2.76 Å [icosahedron]", "Cu": "12 Ni at 2.76 Å and 4 Sc at 2.88 Å"}, "lowest_mixture_of_other_formulas": [{"formula": "ScNi4", "space_group": "C2/m", "share_of_atoms": 0.833, "formation_energy_eV_per_atom": -0.329, "structure_is_by_analogy": true}, {"formula": "Cu", "share_of_atoms": 0.167}], "energy_above_that_mixture_meV_per_atom": 0}, "structure": {"cell": {"a": 6.652}, "sites": [["Sc", "4a", 0, 0, 0], ["Ni", "16e", 0.6243, 0.6243, 0.6243], ["Cu", "4c", 0.25, 0.25, 0.25]], "relaxed_in": "r²SCAN", "before_relaxation": {"source": "a calculated one from the Open Quantum Materials Database", "space_group": "F-43m", "cell": {"a": 6.713}, "sites": [["Sc", "4a", 0, 0, 0], ["Ni", "16e", 0.6247, 0.6247, 0.6247], ["Cu", "4c", 0.25, 0.25, 0.25]]}}, "notes_on_the_results": {"notes": ["The relaxed crystal is itself among the listed phases, one built by analogy with a form of ScNi₄Au.", "The magnetic order is undecided, since the lowest states are too close to rank with confidence. DFT often gives a metal weak moments that the real one lacks, so this one's may not be real."]}, "run_times": {"relaxation_and_ground_state": ["The learned potential PET-OMat, first guess at the structure, which DFT may not use (6 atoms): 7 s on 4 vCPUs (Intel Xeon).", "r²SCAN single point, 12 runs: from 7 s (6 atoms, 5×5×5 k-mesh, spin-polarised) to 60 s (12 atoms, 216 k-points, spin-polarised, light settings) on 4 vCPUs (Intel Xeon), summing to 5.2 min.", "r²SCAN relaxation, 2 runs (6 atoms, 8×8×8 k-mesh, spin-polarised, 5 steps): 17 to 19 s each on 4 vCPUs (Intel Xeon).", "r²SCAN single point with band energies (6 atoms, 11×11×11 k-mesh, bands at 108 k-points, spin-polarised): 46 s on 4 vCPUs (Intel Xeon).", "Together these used 27 vCPU-minutes."]}}